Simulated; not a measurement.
{"formula": "Pb2YSbO6", "space_group": "C2/m", "property": "refractive index and optical absorption", "method": {"name": "r²SCAN with spin–orbit coupling, by independent particles, with the shift that would give HSE06's gap without the coupling, and without excitons, local fields or phonons", "program": "dft", "known_error": "In our tests it missed 15 measured gaps of compounds of Tl, Pb or Bi by 0.4 eV on average, mostly too low, and eight refractive indices were 4% too high."}, "notes": ["Each transition is smeared by 0.1 eV, which limits how well an onset is placed.", "The remaining notes are on the crystal's structure and ground state.", "A real form can lie above another if it is made at high pressure or temperature. DFT can also misrank two forms, as r²SCAN puts rutile above anatase, and hcp Co above bcc.", "The gap in r²SCAN is typically 20 to 30% too narrow, by our tests.", "With spin–orbit coupling a gap in r²SCAN is usually too narrow, so it needn't be nearer the real one than the gap without."], "values": {"refractive_index_at_long_wavelengths": 2.29, "electronic_permittivity": 5.25, "refractive_index_at_589_nm": 2.39, "refractive_index_at_589_nm_by_polarisation": {"at 46° from c": 2.38, "along b": 2.39, "at 11° from a": 2.4}, "birefringence_at_long_wavelengths": 0.015, "birefringence_at_589_nm": 0.019, "abbe_number": 17, "onset_of_direct_absorption_at_1_per_μm_eV": 3.24, "onset_above_band_gap_eV": 0.19, "onset_of_direct_absorption_at_10_per_μm_eV": 4.02, "direct_absorption_at_589_nm_per_μm": 0, "efficiency_of_an_ideal_solar_cell_0.5_μm_thick_by_direct_absorption_percent": 2.3}, "structure": {"cell": {"a": 10.034, "b": 5.853, "c": 5.955, "beta": 124.88}, "sites": [["Pb", "4i", 0.2452, 0, 0.7221], ["Y", "2a", 0, 0, 0], ["Sb", "2d", 0, 0.5, 0.5], ["O", "4i", 0.267, 0, 0.1945], ["O", "8j", 0.0478, 0.2604, 0.3161]], "relaxed_in": "r²SCAN", "starting_structure": "a calculated one from the Materials Project"}, "ground_state": {"method": "r²SCAN", "program": "dft", "energy_above_hull_meV_per_atom": 21, "magnetic_order": "none"}, "notes_on_the_results": {"notes": ["Every transition is moved up by 0.64 eV, which without the coupling would make the least direct gap 3.50 eV, as in HSE06. The coupling narrows r²SCAN's least direct gap by 0.31 eV, to 2.55 eV, which the shift makes 3.19 eV. It narrows r²SCAN's band gap by 0.31 eV, and the same change turns the 3.36 eV in HSE06 into 3.05 eV.", "Some polarisation reaches 1 per μm at 3.19 eV, and at 3.80 eV all of them do, a spread of 0.61 eV. The first polarisation lies perpendicular to the bc plane and the last along b, 90° apart.", "Up to 10 eV, the mean ε₂, smoothed by 0.1 eV, has peaks of 6.3 at 5.6 eV and 6.5 at 7.3 eV.", "Sunlight (AM1.5G) offers 1.6 mA/cm² above the band gap of 3.05 eV, of which a film 500 nm thick on a mirror, with no reflection at its front, absorbs 0.9 by direct transitions. With only the radiative loss of a perfect absorber with that gap, a film's efficiency would be 2.3%.", "Without the coupling, by the same functional and shift, absorption would reach 1 per μm at 3.56 eV, which is 0.20 eV above its band gap of 3.36 eV; the spread between polarisations would be 0.63 eV; the index at 589 nm would be 2.33; the Abbe number would be 21.4; a film's efficiency would be 0.9%.", "The remaining notes are on the crystal's structure and ground state.", "Another structure of this formula, a measured one (COD 4338415) in space group C2/c, lies 9 meV per atom below the crystal."]}, "run_times": {"this_property": ["r²SCAN single point (10 atoms, 4×4×4 k-mesh): 10 s on 4 vCPUs (AMD EPYC).", "HSE06 single point with band energies (10 atoms, 4×4×4 k-mesh, bands at 1 k-point): 15 s on 16 vCPUs (AMD EPYC).", "r²SCAN+SOC single point with band energies (10 atoms, 4×4×4 k-mesh, with a search for the band edges over many further k-points): 13 s on 16 vCPUs (AMD EPYC).", "r²SCAN+SOC single point with independent-particle optics (10 atoms, 5×5×5 k-mesh, 15×15×15 k-mesh for the optics, 74 empty bands): 37 min on 16 vCPUs (AMD EPYC).", "r²SCAN single point with independent-particle optics (10 atoms, 5×5×5 k-mesh, 15×15×15 k-mesh for the optics, 37 empty bands): 2.2 min on 16 vCPUs (AMD EPYC).", "r²SCAN single point with independent-particle optics (10 atoms, 5×5×5 k-mesh, 37 empty bands, k·p interpolation between the k-points): 6.8 min on 4 vCPUs (AMD EPYC).", "Together these used 11 vCPU-hours."]}}